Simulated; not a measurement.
{"formula": "YPd7Ge2", "space_group": "I4/mmm", "property": "plasma frequency and Fermi velocity", "method": {"name": "r²SCAN", "program": "The DFT code and BoltzTraP2 26.3.1", "known_error": "In our tests on 28 metals, its plasma frequencies missed the measured ones by 13% in the median and were mostly too high, most of all in the magnets Fe and FeSn, at 1.7 and 2.6 times the measured."}, "notes": ["BoltzTraP2 interpolated the bands from 918 irreducible k-points. The sums over the Fermi surface are at 300 K, without spin–orbit coupling. The plasma frequency is Drude's, unscreened. All electrons are taken to have one mean free path λ, which isn't calculated. Correlations that make electrons heavier are left out."], "structure": {"cell": {"a": 4.057, "c": 20.315}, "sites": [["Y", "2a", 0, 0, 0], ["Pd", "2b", 0, 0, 0.5], ["Pd", "4d", 0, 0.5, 0.25], ["Pd", "8g", 0, 0.5, 0.1043], ["Ge", "4e", 0, 0, 0.3253]], "relaxed_in": "r²SCAN", "starting_structure": "a calculated one from the Alexandria database"}, "values": {"plasma_frequency_eV": 3.99, "rms_fermi_velocity_1e5_m_per_s": 6.13, "resistivity_times_mean_free_path_1e-16_ohm_m2": 20.4, "lowest_plasma_frequency_eV": 3.82, "highest_plasma_frequency_eV": 4.08, "resistivity_times_mean_free_path_along_best_axis_1e-16_ohm_m2": 19.9, "resistivity_times_mean_free_path_along_worst_axis_1e-16_ohm_m2": 21.4}, "ground_state": {"method": "r²SCAN", "program": "dft", "energy_above_hull_meV_per_atom": 31, "magnetic_order": "none"}, "notes_on_the_results": {"notes": ["The plasma frequency is 4.08 eV in the ab plane and 3.82 along c, with a root mean square of 3.99. On their own k-mesh, these sums have 0.27 states per eV and atom at the Fermi level.", "The resistivity times λ is 19.9 × 10⁻¹⁶ Ω m² in the ab plane and 21.4 along c, with a harmonic mean of 20.4."]}, "run_times": {"this_property": ["r²SCAN single point with band energies (10 atoms, 256 k-points, bands at 60 k-points): 17 s on 4 vCPUs (AMD EPYC).", "r²SCAN single point with band energies, 6 runs (10 atoms, 256 k-points): from 9 s (bands at 157 k-points) to 32 s (bands at 918 k-points) on 16 vCPUs (AMD EPYC), summing to 2.0 min.", "BoltzTraP2, band interpolation and Boltzmann transport, 4 runs (10 atoms, 5 bands): from 6 s (157 irreducible k-points) to 10 s (918 irreducible k-points) on 4 vCPUs (AMD EPYC), summing to 30 s.", "Together these used 35 vCPU-minutes."]}}